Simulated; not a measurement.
{"formula": "Hg4ZnTe5", "space_group": "R3m", "property": "Seebeck coefficient against doping and temperature", "of": {"carriers": "electrons"}, "method": {"name": "Boltzmann equation at a constant relaxation time, on HSE06's bands with spin–orbit coupling, as our own script fitted them to its levels and r²SCAN's", "program": "The DFT code and BoltzTraP2 26.3.1", "known_error": "In our tests on five undoped semimetals at 300 K, it had the wrong sign in two, and missed the measured coefficients by 8 to 79 μV/K, while it gave another, Fe₂VAl, a false gap of about 1 eV. In later tests with the DFT code on ScAs and WSi₂, whose bands overlap by over 1 eV, it had the right signs, and missed their small coefficients by up to 7 μV/K. In our tests on 16 doped crystals with gaps under 1 eV in r²SCAN, it missed 66 measured coefficients by 20 μV/K in the median, and nine in ten by under 70."}, "notes": ["BoltzTraP2 interpolated the bands from 69 k-points that symmetry leaves distinct, and misses further points near the edges by about 5 meV.", "Each mass is that of one parabolic band with as many electrons and the same conductivity or Seebeck coefficient. Those are of the electrons alone, and count the undoped crystal's own among them.", "The values without an axis are for grains of all orientations side by side.", "While one sign of carrier conducts, the coefficient depends on how the relaxation time changes with energy, and not on its length. The second set of values has scattering in proportion to the density of states, which in doped crystals missed measurements by more, nearly always falling short, and sometimes had the wrong sign. Among undoped semimetals it had the measured sign in CoSi, NbP, NbAs, TaAs and ScAs, but on r²SCAN's bands not in Fe₂VAl.", "Doping only moves the Fermi level in the static crystal's bands, which is crude at 10²¹ per cm³. Phonon drag and polarons are left out, and whether the crystal can be so doped or so heated isn't calculated."], "caution": "Some of these results are doubtful; see the notes after them.", "structure": {"cell": {"a": 4.548, "c": 55.91}, "sites": [["Hg", "3a", 0, 0, 0], ["Hg", "3a", 0, 0, 0.1967], ["Hg", "3a", 0, 0, 0.4015], ["Hg", "3a", 0, 0, 0.5984], ["Zn", "3a", 0, 0, 0.7998], ["Te", "3a", 0, 0, 0.1462], ["Te", "3a", 0, 0, 0.3513], ["Te", "3a", 0, 0, 0.5482], ["Te", "3a", 0, 0, 0.7527], ["Te", "3a", 0, 0, 0.9497]], "relaxed_in": "r²SCAN+rVV10", "starting_structure": "a calculated one from the Materials Project"}, "values": {"seebeck_coefficient_microvolt_per_K": null}, "ground_state": {"method": "r²SCAN+rVV10", "program": "dft", "energy_above_hull_meV_per_atom": 14, "magnetic_order": "none"}, "notes_on_the_results": {"notes": ["The fit to HSE06's levels misses by more than our check allows. So the figures are only a guide, and aren't counted as this crystal's values.", "The bands are r²SCAN's, corrected by a fit to HSE06's own levels at 58 k-points. Near the edges the fit misses a point that is left out of it by about 39 meV, on average.", "The bands have an overlap of 0.01 eV, against next to no gap or overlap in r²SCAN with spin–orbit coupling. A narrow gap or an overlap can change much with the method, and these results with it.", "Within 0.3 eV of their bottom, the conduction bands have minima at Γ (one valley). Near the valence band's top the fit misses one of HSE06's own levels by 128 meV.", "If the real crystal has a gap, even HSE06 may leave it too narrow or closed, since the structure was relaxed without one, which can move the bonds that set it.", "The undoped crystal's own electrons and holes change the coefficient by 10 μV/K or more up to 10¹⁸ per cm³ at 300 K, up to 10¹⁸ at 600 K and up to 10¹⁹ at 900 K, and the second set's often at heavier doping and lower temperature too. Those values hang on the overlap, and on giving electrons and holes the same relaxation time.", "The undoped values hang on the overlap, and the coefficient above all on the assumption that electrons and holes have the same relaxation time.", "A null Seebeck coefficient at one doping is where the Fermi level would lie over 0.5 eV beyond the overlap, which wasn't calculated.", "The highest power factor is sought among the dopings of 10¹⁷ to 10²¹ per cm³ that give the coefficient the carriers' own sign, and leave the Fermi level within 0.5 eV of the overlap. At 300, 600 and 900 K its coefficient is under 100 μV/K in size, so the carriers' own conduction of heat would leave a poor thermoelectric.", "The remaining notes are on the crystal's structure and ground state.", "The ground state's bands, in r²SCAN+rVV10, touch or overlap only slightly, and that functional can close a real gap."]}, "run_times": {"this_property": ["r²SCAN single point (10 atoms, 25 k-points): 7 s on 4 vCPUs (Intel Xeon 6975P-C).", "r²SCAN single point (10 atoms, 289 k-points): 23 s on 4 vCPUs (AMD EPYC).", "r²SCAN single point with band energies, 2 runs (10 atoms, 169 k-points): 22 s (bands at 88 k-points) and 34 s (bands at 266 k-points) on 16 vCPUs (AMD EPYC).", "r²SCAN single point with band energies (10 atoms, 169 k-points, bands at 3 k-points): 23 s on 4 vCPUs (AMD EPYC).", "r²SCAN+SOC single point with band energies, 5 runs (10 atoms, 196 k-points): from 25 s (bands at 4 k-points) to 56 s (bands at 51 k-points) on 16 vCPUs (AMD EPYC), summing to 3.2 min.", "Gaussian-process model of a hybrid's correction to the bands, 5 runs: 1 to 3 s each on 4 vCPUs (AMD EPYC), summing to 9 s.", "HSE06+SOC single point with band energies, 8 runs (10 atoms, 16 k-points, light settings): from 2.6 min (bands at 6 k-points) to 3.2 min (bands at 9 k-points) on 32 vCPUs (AMD EPYC), summing to 23 min.", "BoltzTraP2, band interpolation and Boltzmann transport (10 atoms, 20 bands, 69 irreducible k-points): 13 s on 4 vCPUs (AMD EPYC).", "BoltzTraP2, band interpolation and search for valleys (10 atoms, 20 bands, 69 irreducible k-points): 12 s on 4 vCPUs (AMD EPYC).", "Together these used 13 vCPU-hours."]}}